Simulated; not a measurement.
{"fragment": "H", "formula": "H", "covered_by": "Cl*, 4 in the cell, or 2.5 a nm²", "face": "IrSi(011)", "about": "Part of a network of reactions for the thermal atomic layer deposition of IrSi on itself. The slab was cut from the crystal at rev-vdW-DF2's lattice (a = 5.556, b = 3.295, c = 6.265 Å), and is 7.4 Å thick, with its lowest 50% of atoms held and Si outermost. In rev-vdW-DF2 it had the lowest surface energy, by only 1 to 3%, of 38 endings of 9 low-index faces that aren't polar, each in its smallest cell, at chemical potentials midway between those of the film's equilibria with its two neighbouring solids. In rev-vdW-DF2's tests of this slab with Cl, CO and an adatom, a finer k-mesh than the energies' moved an energy of adsorption by up to 0.03 eV (1.6%), and more held layers by 0.07 eV (4.1%), where the percentages are of those energies' mean size.", "method": "Plane-wave PAW DFT in our DFT code. rev-vdW-DF2 made the structures and vibrations, from starts that learned potentials proposed, and r²SCAN+rVV10, optB88-vdW and RPBE are single points on those structures. optB88-vdW is close kin to rev-vdW-DF2, so their agreement shows little. RPBE has no dispersion, so it binds large fragments too weakly, to the slab and to each other. A star marks what is adsorbed. Energies are electronic, with no zero-point energy unless they say so. PET-MAD ran with D3 dispersion. The slab is Ir48Si48, with its lowest 48 atoms held, in a cell of 1.57 nm² by 22.5 Å, with a dipole correction. Its k-mesh is 2×2 shifted for structures and 2×2 shifted for energies, which are extrapolated from a Gaussian smearing of 0.2 eV. Each energy had a search for lower electronic states. rev-vdW-DF2's also tested for a magnet, and the other methods have spin only where it found one. In a bond or a structure the slab's atoms are marked (s) and the layer's (l), and z is from the slab's highest atom under the layer alone. Atoms count as bonded within 1.22 times the sum of their covalent radii plus 0.1 Å, and hollows of different stacking aren't told apart. Wavenumbers are with the slab held still, so by the reduced mass the stretch of a bond to one of its atoms is too low, by up to about half where that atom is much the lighter. The layer is held still too, so the stretch of a heavy atom's bond to one of its light atoms can be several times too low. The layer's copies are spectators, and whatever the equation names is added to them. Every structure has that same count, which stay whole on the slab but are arranged anew, and its energy is taken against the layer alone, as its own search arranged it, which needn't be the lowest way. What is added can squeeze the spectators into the rest of a small cell, which can cost more than on a wide face at this coverage. Only a metal atom that is added, bare or in a complex, may bond to spectators, and not if one of its ligands is their like. Any other bond to one counts as another species, and so as another step. Whether such a layer would form, or last at a process's temperature, isn't tested here.", "the_layer_alone_in_rev-vdW-DF2": {"copies_by_their_bonds": {"Cl to 1 Si": 4}}, "known_errors": ["Against 9 binding energies of H, O and small molecules on Ru, Rh and Ir, derived from measurements, the mean absolute error was 0.33 eV (29% of the mean size) in rev-vdW-DF2, 0.49 (43%) in r²SCAN+rVV10, 0.33 (29%) in optB88-vdW and 0.29 (25%) in RPBE. In rev-vdW-DF2, all of them were too strong. RPBE's error is mostly that of NH₃ and two alkanes, which it binds too weakly or not at all. In rev-vdW-DF2, 7 differences between them of over 0.2 eV (0.61 on average) were 25% off, and 100% had the right sign. So rev-vdW-DF2 missed our pass mark (0.2 eV and 25%, with differences under 50% off and 85% right in sign). Trends between faces are barely tested. No measured case had a halogen, a precursor or a large ligand, or was on Mo or a compound.", "That check is of clean faces. Among spectators only two values were checked, water's binding among O on Ru and CO's barrier to burning among O on Rh (with 0.44 of a layer, against the measured 0.5), and the mean absolute error was 0.18 eV (20% of the mean size) in rev-vdW-DF2, 0.33 (37%) in r²SCAN+rVV10, 0.18 (21%) in optB88-vdW and 0.27 (30%) in RPBE. These are too few for a pass.", "A lower arrangement may exist. A fragment that is no step's reactant has seldom had such a start.", "Of 161 random states and tops on covered faces, a search twice as long from another seed found one lower by over 0.1 eV for 29 (18%), by 1.12 eV at most, and only a higher one for 25. It found one for 1 of the 2 that had none.", "In 14 random cases with no spin in the narrower cells, VASP's r²SCAN+rVV10 gave the saddles' heights over their two ends within 0.008 eV of this program's on average (1.0% of their mean size), and 0.04 eV at worst."], "search": "The learned potential PET-MAD relaxed 64 starts, and then 32 changes to the lowest. Another learned potential relaxed the lowest again. DFT relaxed 5 of the proposed structures.", "reaction": "0.5 H2(g) → H*", "its_energy_eV": {"covered": {"rev-vdW-DF2": -0.46, "r²SCAN+rVV10": -0.65, "optB88-vdW": -0.38, "RPBE": -0.31, "range": "0.34 eV, 76% of their mean size (0.27 eV without RPBE)", "signs": "agree"}, "clean": {"rev-vdW-DF2": -0.36, "r²SCAN+rVV10": -0.53, "optB88-vdW": -0.29, "RPBE": -0.23}}, "rise_from_the_clean_face_eV": {"rev-vdW-DF2": -0.1, "r²SCAN+rVV10": -0.12, "optB88-vdW": -0.09, "RPBE": -0.08, "range": "0.04 eV, of values near zero (0.03 eV without RPBE)", "signs": "agree"}, "in_rev-vdW-DF2": {"bonded": "H to 1 Ir", "bonded_on_the_clean_face": "H to 1 Ir", "bonds_to_the_slab_Å": {"H1–Ir(s)": [1.6]}, "bader_charge_e": -0.04, "work_function_eV": {"the_layer_alone": 5.69, "with_it": 5.66}, "wavenumbers_cm-1": "475 512 2105", "to_the_nearest_spectators_Å": ["H1–Cl(l) 3.20", "H1–Cl(l) 3.82", "H1–Cl(l) 6.19"], "structure_Å": "H1 0.00 0.00 0.62; Ir(s) 0.30 -0.28 -0.93; Cl(l) 2.86 0.03 2.06; Cl(l) -1.86 3.01 2.07; Cl(l) -0.99 -5.94 2.06"}, "run_times": ["a search for a fragment's layers with the learned potential PET-MAD (120 atoms): 4,595 s on 16 vCPUs (AMD EPYC).", "anneals by molecular dynamics, and relaxations with a learned potential, and not DFT (100 atoms): 100 s on one shared H100.", "relaxations with a learned potential, and not DFT, 2 runs (100 to 101 atoms): 1 to 2 s each on one shared H100.", "rev-vdW-DF2 relaxation of a slab in our DFT code, 9 runs (100 to 101 atoms): 64 to 115 s each on 16 vCPUs (AMD EPYC).", "rev-vdW-DF2 single point on a slab in our DFT code, with a search for lower electronic states, 3 runs (100 to 101 atoms): 50 to 340 s each on 16 vCPUs (AMD EPYC, Intel Xeon).", "a search for a fragment's poses with the learned potential PET-MAD (97 atoms): 49 s on 16 vCPUs (AMD EPYC).", "a search for a fragment's poses among spectators with the learned potential PET-MAD (101 atoms): 116 s on 16 vCPUs (Intel Xeon).", "r²SCAN+rVV10 single point on a slab in our DFT code, with a search for lower electronic states, 2 runs (100 to 101 atoms): 180 to 217 s each on 16 vCPUs (AMD EPYC).", "optB88-vdW single point on a slab in our DFT code, with a search for lower electronic states, 2 runs (100 to 101 atoms): 53 s each on 16 vCPUs (AMD EPYC).", "RPBE single point on a slab in our DFT code, with a search for lower electronic states, 2 runs (100 to 101 atoms): 40 to 59 s each on 16 vCPUs (AMD EPYC, Intel Xeon).", "rev-vdW-DF2 force constants of an adsorbate by finite differences in our DFT code (101 atoms): 255 s on 16 vCPUs (Intel Xeon)."]}